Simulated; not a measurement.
{"formula": "Te2Se", "space_group": "P6_3mc", "property": "Seebeck coefficient against doping and temperature", "of": {"carriers": "holes"}, "method": {"name": "Boltzmann equation at a constant relaxation time, on r²SCAN's bands with spin–orbit coupling and without rVV10", "program": "The DFT code and BoltzTraP2 26.3.1", "known_error": "In our tests on 18 doped crystals with gaps under 1 eV in r²SCAN, it missed 76 measured coefficients by 24 μV/K in the median, and nine in ten by under 100. Our checks add no k-points between the lines that a note describes, so a value can occasionally be off by several times what they show, above all where many bands cross near an edge, as in a supercell."}, "notes": ["The undoped values hang on the gap, and the coefficient above all on the assumption that electrons and holes have the same relaxation time. At 300 K they hold only for a perfect crystal, since a real one's defects can outnumber so few carriers.", "Each mass is that of one parabolic band with as many holes and the same conductivity or Seebeck coefficient. Those are of the holes alone, and count the undoped crystal's own among them.", "The values without an axis are for grains of all orientations side by side.", "While one sign of carrier conducts, the coefficient depends on how the relaxation time changes with energy, and not on its length. The second set of values has scattering in proportion to the density of states, which in doped crystals missed measurements by more, nearly always falling short, and sometimes had the wrong sign.", "The highest power factor is sought among the dopings of 10¹⁷ to 10²¹ per cm³ that give the coefficient the carriers' own sign, and leave the Fermi level within 0.5 eV of the gap.", "Doping only moves the Fermi level in the static crystal's bands, which is crude at 10²¹ per cm³. Phonon drag and polarons are left out, and whether the crystal can be so doped or so heated isn't calculated.", "The remaining notes are on the crystal's structure and ground state.", "Without spin–orbit coupling, a narrow gap in r²SCAN+rVV10 of a compound of Sb, Te, Hg or Tl can be too wide as well as too narrow.", "With spin–orbit coupling a gap in r²SCAN+rVV10 is usually too narrow, so it needn't be nearer the real one than the gap without."], "caution": "Some of these results are doubtful; see the notes after them.", "structure": {"cell": {"a": 4.07, "c": 12.738}, "sites": [["Te", "2a", 0, 0, 0], ["Te", "2b", "1/3", "2/3", 0.1472], ["Se", "2b", "1/3", "2/3", 0.7738]], "relaxed_in": "r²SCAN+rVV10", "starting_structure": "a calculated one from the Open Quantum Materials Database"}, "values": {"net_doping_per_cm3": [1e+18, 1e+19, 1e+20, 1e+21], "seebeck_coefficient_microvolt_per_K": {"300 K": [595, 403, 229, 84], "600 K": [32, 395, 316, 135], "900 K": [-23, 60, 316, 169]}, "seebeck_coefficient_with_scattering_by_density_of_states_microvolt_per_K": {"300 K": [420, 265, 98, 64], "600 K": [-256, -198, 196, 105], "900 K": [-163, -172, -45, 126]}, "seebeck_coefficient_by_axis_microvolt_per_K": {"a": {"300 K": [600, 408, 232, 84], "600 K": [-30, 366, 317, 135], "900 K": [-68, 9, 305, 169]}, "c": {"300 K": [587, 394, 223, 85], "600 K": [241, 455, 316, 136], "900 K": [136, 217, 338, 168]}}, "conductivity_over_relaxation_time_1e18_per_ohm_m_s": {"300 K": [0.065, 0.64, 5.9, 43], "600 K": [0.35, 0.56, 4.5, 38], "900 K": [1.9, 1.8, 4.2, 35]}, "conductivity_over_relaxation_time_by_axis_1e18_per_ohm_m_s": {"a": {"300 K": [0.063, 0.62, 5.7, 42], "600 K": [0.41, 0.56, 4.4, 38], "900 K": [2.2, 2.1, 4.2, 34]}, "c": {"300 K": [0.071, 0.7, 6.2, 44], "600 K": [0.24, 0.54, 4.7, 40], "900 K": [1.2, 1.3, 4.2, 36]}}, "undoped_seebeck_coefficient_microvolt_per_K": {"300 K": -58, "600 K": -39, "900 K": -32}, "undoped_seebeck_coefficient_with_scattering_by_density_of_states_microvolt_per_K": {"300 K": -509, "600 K": -247, "900 K": -161}, "undoped_seebeck_coefficient_by_axis_microvolt_per_K": {"a": {"300 K": -147, "600 K": -95, "900 K": -76}, "c": {"300 K": 231, "600 K": 166, "900 K": 126}}, "undoped_conductivity_over_relaxation_time_1e18_per_ohm_m_s": {"300 K": 0.006, "600 K": 0.37, "900 K": 1.9}, "undoped_conductivity_over_relaxation_time_by_axis_1e18_per_ohm_m_s": {"a": {"300 K": 0.0069, "600 K": 0.44, "900 K": 2.2}, "c": {"300 K": 0.0043, "600 K": 0.23, "900 K": 1.2}}, "undoped_carriers_of_each_sign_per_cm3": {"300 K": 3.3e+16, "600 K": 2.6e+18, "900 K": 1.7e+19}, "fermi_level_below_the_valence_band_top_eV": {"300 K": [-0.1, -0.04, 0.03, 0.12], "600 K": [-0.23, -0.16, -0.04, 0.11], "900 K": [-0.27, -0.25, -0.13, 0.08]}, "conductivity_mass_in_electron_masses": {"300 K": [0.43, 0.44, 0.48, 0.66], "600 K": [0.61, 0.61, 0.62, 0.73], "900 K": [0.72, 0.72, 0.73, 0.81]}, "seebeck_mass_in_electron_masses": {"300 K": [2.3, 2.3, 2.7, 2.9], "600 K": [2.7, 2.7, 2.7, 2.6], "900 K": [2.6, 2.6, 2.6, 2.4]}, "highest_power_factor_over_relaxation_time_1e10_W_per_m_K2_s": {"300 K": 40, "600 K": 74, "900 K": 100}, "doping_at_that_power_factor_per_cm3": {"300 K": 4e+20, "600 K": 6e+20, "900 K": 9e+20}, "seebeck_coefficient_at_that_power_factor_microvolt_per_K": {"300 K": 146, "600 K": 170, "900 K": 175}, "gap_of_these_bands_eV": 0.31}, "ground_state": {"method": "r²SCAN+rVV10", "program": "dft", "energy_above_hull_meV_per_atom": 56, "magnetic_order": "none"}, "notes_on_the_results": {"notes": ["The undoped crystal's own electrons and holes change the coefficient by 10 μV/K or more up to 10¹⁹ per cm³ at 600 K and up to 10²⁰ at 900 K, and the second set's often at heavier doping and lower temperature too. Those values, of which some even have their sign reversed, hang on the gap, and on giving electrons and holes the same relaxation time. r²SCAN usually makes a gap too narrow. HSE06 gives these bands a gap of 0.41 eV.", "The bands have a gap of 0.31 eV, against a gap of 0.62 eV without spin–orbit coupling.", "The sums count the calculated bands' states within 1.2 eV of the band edges, with BoltzTraP2's limit on the Fermi function's argument (fd._FD_XMAX) set to 60. For the second set, our script finds the mean squared velocity at each energy in bins of 0.005 meV, on up to eight randomly shifted k-meshes.", "BoltzTraP2 interpolated the bands from 1,297 k-points that symmetry leaves distinct, and misses further points near the edges by about 3 meV. The crystal's lattice planes lie up to 12.7 Å apart, so each k-point near a band edge was put on a line of 12 across the zone, at right angles to those planes. As a check, the sums were repeated with lines of half as many, and with a Fourier series that is smoother from one line to the next, each time with other random shifts. That changes the given tables of Seebeck coefficients and conductivities by 2% or less, with a coefficient's size taken as at least 86 μV/K and at most 500.", "The remaining notes are on the crystal's structure and ground state.", "The crystal's relaxation began in space group Cmc2_1 with 6 atoms in the primitive cell, and ended within 0.03 Å of the higher symmetry of space group P6_3mc.", "The crystal lies 56 meV per atom above another structure of this formula, one from our own calculations in space group C2, whose strongest bonds, judged by their lengths, form chains."]}, "run_times": {"this_property": ["r²SCAN single point, 2 runs (6 atoms): 11 s (48 k-points) and 18 s (243 k-points) on 4 vCPUs (AMD EPYC).", "r²SCAN single point with band energies, 4 runs (6 atoms, 128 k-points): from 14 s (bands at 10 k-points) to 35 s (bands at 147 k-points) on 4 vCPUs (AMD EPYC), summing to 93 s.", "r²SCAN+SOC single point with band energies, 4 runs (6 atoms, 96 k-points): from 24 s (bands at 50 k-points) to 70 s (bands at 254 k-points) on 16 vCPUs (AMD EPYC), summing to 2.9 min.", "r²SCAN+SOC single point with band energies, 4 runs (6 atoms, 96 k-points): from 5.1 min (bands at 201 k-points) to 7.0 min (bands at 200 k-points) on 4 vCPUs (Intel Xeon), summing to 23 min.", "BoltzTraP2, band interpolation and Boltzmann transport, 3 runs (6 atoms, 18 bands): from 59 s to 87 s (both of those: 1,297 irreducible k-points) on 4 vCPUs (AMD EPYC), summing to 3.7 min.", "Together these used 2.7 vCPU-hours."]}}